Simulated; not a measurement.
{"formula": "La10Os2Br15", "space_group": "P-1", "property": "Mössbauer parameters", "of": {"nucleus": "189Os"}, "method": {"name": "r²SCAN+rVV10", "program": "dft", "known_error": "In our tests its isomer shifts missed 5 measured ones by 0.18 mm/s on average, of a range of 5.3."}, "notes": ["The parameters are for atoms at rest. They are calculated with harder PAW data than usual. Velocities are for the γ ray of 36.2 keV. The coupling is eQVzz, for the ground level's tabulated quadrupole moment Q of +860 mb (Stone, IAEA, INDC(NDS)-0833, 2021).", "The hyperfine field rests on the calculated magnetic order, leaves out its orbital and dipolar parts, which can be as large, and isn't given as a value. It has hardly been tested at this nucleus, and may be several times off.", "The isomer shift is against a source of ¹⁸⁹Ir, from the density at the nucleus by a straight line that is fitted to the measured shifts of 5 sites. So few sites, none of them in an alloy, make the known error itself unsure, and three of them are complex ions, which we calculated in salts of our own choice. We haven't compared this nucleus's calculated couplings with measured ones.", "Spin–orbit coupling is left out, which can move the gradients at and beside Os. In our tests it moved some heavy elements' by next to nothing, and Bi's in Bi₂Se₃ by over half.", "The gradients are those of the magnetic state, whose order, uneven filling of the orbitals or slight distortion can give a site a gradient or an asymmetry that the structure's symmetry forbids.", "The remaining notes are on the crystal's structure and ground state.", "r²SCAN+rVV10 can choose the wrong magnetic order, or give one to a crystal that really has none."], "caution": "The crystal's structure or ground state is in some doubt; see the notes after the results.", "structure": {"cell": {"a": 9.605, "b": 10.7, "c": 11.176, "alpha": 90.32, "beta": 114.1, "gamma": 111.61}, "sites": [["La", "2i", 0.1805, 0.5806, 0.7212], ["La", "2i", 0.2498, 0.9093, 0.946], ["La", "2i", 0.328, 0.2538, 0.1832], ["La", "2i", 0.4036, 0.9517, 0.6608], ["La", "2i", 0.4725, 0.2975, 0.8945], ["Os", "2i", 0.4643, 0.8227, 0.8808], ["Br", "1a", 0, 0, 0], ["Br", "2i", 0.077, 0.3561, 0.2276], ["Br", "2i", 0.1086, 0.6991, 0.4691], ["Br", "2i", 0.1638, 0.0554, 0.6997], ["Br", "2i", 0.242, 0.4118, 0.9488], ["Br", "2i", 0.2991, 0.767, 0.1943], ["Br", "2i", 0.3562, 0.1109, 0.4172], ["Br", "2i", 0.3986, 0.4672, 0.6578]], "relaxed_in": "r²SCAN+rVV10", "starting_structure": "a guess, made by putting other elements into another crystal's structure, and relaxing or resizing it with learned potentials"}, "values": {"sites": {"Os": {"isomer_shift_mm_per_s": -3.23, "contact_hyperfine_field_T": null}}}, "ground_state": {"method": "r²SCAN+rVV10", "program": "dft", "energy_above_hull_meV_per_atom": 10, "magnetic_order": "ferromagnetic", "kind_of_order_is_decided_in_this_method": false}, "notes_on_the_results": {"notes": ["At Os the calculation gives a contact hyperfine field of −46.4 T, counted as positive along the crystal's net spin moment.", "By Löwdin's projections, Os's d orbitals hold 7.04 electrons, and dxy + dx²−y² − (dxz + dyz)/2 − dz² is −0.02, with z along the axis of Vzz. These counts move charge from anions to cations, so they compare only between sites with like neighbours, and to about 0.03 electron. A positive imbalance makes Vzz more positive, but uneven p orbitals, which aren't counted, often outweigh it.", "The remaining notes are on the crystal's structure and ground state.", "The magnetic order is undecided, since the lowest states are too close to rank with confidence.", "In r²SCAN+rVV10, a gap as narrow as this crystal's is often half the real one, or less."]}, "run_times": {"this_property": ["r²SCAN+rVV10 single point with electric field gradients (27 atoms, 48 k-points, spin-polarised, 800 eV cutoff): 21 min on 16 vCPUs (Intel Xeon).", "r²SCAN+rVV10 single point (27 atoms, 48 k-points, spin-polarised): 3.8 min on 16 vCPUs (Intel Xeon).", "Together these used 6.6 vCPU-hours."]}}